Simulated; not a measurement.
{"material": "amorphous SiO₂/largely crystalline HfO₂ with an oxide layer of 75% Sr and 25% Eu", "family": "dipole layers between amorphous silica and largely crystalline hafnia", "design": {"dopant": "Eu", "codopant": "Sr", "share": 75}, "added_cations_1e14_per_cm2": {"Eu": 1.81, "Sr": 5.44}, "method": "Learned potentials made this structure. NEP89 quenched the two films, and PET-MAD relaxed them, and then, with every mass set to 25 u, melted the middle of the stack at 5000 K, held it at 3200 K for 4.5 ps, cooled it to 1400 K in 9 ps and then to 100 K, and relaxed it. r²SCAN in VASP at 420 eV (PAW, Γ point, dipole correction) then relaxed it for up to 12 steps, towards 0.12 eV/Å. Atoms tagged 0 stayed where the potentials put them, and those tagged 2 moved as one body. A threshold shift is the vacuum step of a blank, which is the same stack with a layer of HfO₂, less this stack's. The learned potential is poor for open 4f shells, so it melted Y in place of Eu, and only the DFT relaxation tells the two apart. There Eu is trivalent, with its 4f electrons held in the core, so their levels are left out of the gap. Our DFT code has no PAW file of Eu, Gd or Yb with 4f in the core, so VASP calculated these cells. The undoped ones are our DFT code's.", "check_against_measurements": "This method missed its check: for six elements, differences between mean shifts were 0.32 V off, where 0.25 was allowed and predicting no change gives 0.44. That supports a large change's direction, and not its size. The other quantities are unchecked. No measured shift was compared for Eu. Measured with Sr alone, in other stacks: the most negative of five caps of unknown dose (Kirsch et al., Applied Physics Letters, 2008), whose shifts were 0.25 to 0.6 V in size (Sivasubramani et al., VLSI Symposium 2007).", "limits": "There is no silicon channel, gate metal or fixed charge, and the layer was put at the interface by hand. The potentials have no explicit long-range electrostatics. PET-MAD's energies favour large dipoles more than r²SCAN's do, so it probably exaggerates differences between layers. The slab's free faces can set its gap. The melt's height is fixed by an assumed volume for each oxide, which the added thickness mostly repeats.", "note": "This is one small glass. Its step scatters from glass to glass by 0.6 to 1.2 V, depending on the layer, so only the mean of many is a prediction. A state's shares are of its weight inside VASP's PAW spheres, and another division would give other shares.", "zero_of_the_shifts": "The blank only adds HfO₂ to HfO₂, which should shift nothing, yet its vacuum step lies 0.26 ± 0.05 V from that of the stack with no layer, for an unknown cause. So the zero of these shifts is unsure by about that much, and those from the blank were mostly more negative than the measured ones.", "threshold_shift_of_all_cells_V": {"mean": -1.008, "standard_error": 0.083, "cells": 128, "mean_from_the_stack_with_no_layer": -0.743}, "r2SCAN": {"vacuum_step_hafnia_less_silica_eV": -1.609, "slab_gap_eV": 2.936, "highest_filled_state_shares": {"O": 0.97, "Si": 0.01, "Hf": 0.0, "Sr": 0.02, "Eu": 0.0}, "lowest_empty_state_shares": {"O": 0.17, "Si": 0.0, "Hf": 0.81, "Sr": 0.0, "Eu": 0.02}, "threshold_shift_V": -0.246, "largest_force_left_eV_per_angstrom": 0.094, "dopants": {"Eu": {"effective_coordination_number": 5.38, "oxygen_bond_angstrom": 2.266, "share_of_its_oxygens_on_Si": 0.18, "share_of_its_oxygens_on_Hf": 0.82}, "Sr": {"effective_coordination_number": 5.77, "oxygen_bond_angstrom": 2.557, "share_of_its_oxygens_on_Si": 0.72, "share_of_its_oxygens_on_Hf": 0.45}}, "Si_O_Si_bridges": 41, "oxygens_on_one_Si": 14, "O_O_bonds": 0}, "structure_from_the_learned_potentials": {"cell_angstrom": [10.5, 10.5, 29.0], "elements": "O O O O O O O O O O Si O O Si O Si O Si Si Si O O Si O Si Si O O O O O O O O O Si Si Si Si O O O O Si Si Si Si O O O O O O Si O Si Si Si O Si Si O O O Si O O O O O O O Hf O O Hf O O O Hf Hf O Hf O Hf Hf Hf Hf O Hf O O Hf O O O Hf Hf Hf O O O O O O O O O O O O Hf Hf O Hf Hf O O O Hf O O Hf O O O O O Hf O O O O O O Hf O O Hf O O O O Hf Sr Sr O Sr Eu Sr O O Eu O O Sr O O Sr O O", "tags": "00000010100110011001011100111000000101111111001101010010101110101011111111121122221111221121212211222221111222121122121111112121212212212211222211111111111111111", "positions_angstrom": [[5.554, 1.892, 6.217], [6.562, 4.452, 5.708], [10.26, 9.547, 7.654], [0.335, 1.472, 8.773], [4.855, 10.169, 7.581], [3.696, 0.195, 5.24], [7.921, 7.823, 15.891], [0.95, 10.071, 5.327], [3.119, 2.348, 12.93], [6.982, 8.707, 7.682], [5.445, 3.518, 6.511], [2.255, 4.259, 15.004], [5.685, 2.198, 11.961], [2.313, 3.588, 6.144], [0.058, 5.784, 7.92], [3.379, 7.652, 9.464], [2.466, 5.54, 12.625], [0.138, 5.9, 6.305], [1.889, 1.726, 8.376], [6.178, 0.794, 12.643], [4.656, 7.613, 8.486], [2.125, 7.115, 8.6], [1.46, 5.055, 13.83], [8.057, 3.987, 9.95], [2.177, 0.62, 5.701], [10.296, 10.442, 8.983], [7.279, 4.402, 12.642], [10.252, 8.063, 12.734], [6.44, 8.461, 13.903], [8.821, 9.131, 5.624], [3.919, 3.954, 6.053], [5.776, 3.847, 8.101], [0.394, 7.495, 5.955], [2.238, 0.575, 7.309], [6.264, 9.827, 5.441], [7.693, 9.87, 10.367], [7.304, 8.705, 6.069], [4.474, 3.101, 12.519], [0.938, 6.207, 9.2], [8.816, 6.074, 11.612], [8.633, 0.125, 9.307], [6.455, 5.647, 10.232], [4.868, 10.373, 12.702], [2.916, 5.177, 11.12], [7.601, 5.665, 6.151], [6.919, 4.729, 8.905], [1.049, 8.011, 13.828], [7.464, 0.282, 11.703], [7.612, 5.646, 7.773], [6.293, 5.92, 14.685], [9.173, 5.46, 5.704], [0.595, 9.053, 15.036], [2.057, 3.175, 7.692], [10.387, 9.056, 6.111], [0.447, 9.978, 10.343], [5.102, 0.3, 6.097], [6.66, 4.39, 14.165], [5.566, 8.991, 8.447], [1.594, 4.968, 10.13], [9.568, 7.499, 11.359], [7.656, 5.034, 11.213], [7.103, 7.134, 5.614], [3.687, 6.468, 10.567], [1.957, 2.213, 5.278], [6.52, 7.498, 15.178], [1.336, 4.87, 5.794], [6.174, 9.463, 9.897], [7.486, 3.667, 15.313], [4.059, 4.062, 11.265], [0.11, 7.136, 10.204], [2.516, 1.755, 9.842], [3.434, 8.995, 10.252], [4.683, 2.878, 18.586], [2.792, 0.587, 15.005], [2.98, 6.868, 18.072], [1.242, 7.136, 22.227], [6.415, 6.854, 18.175], [6.312, 9.481, 17.876], [8.242, 5.771, 23.703], [9.992, 4.471, 23.332], [4.744, 1.887, 22.23], [4.744, 5.768, 23.699], [1.638, 2.246, 14.308], [8.155, 1.599, 20.136], [1.331, 2.724, 18.219], [9.892, 5.649, 19.649], [6.49, 9.72, 23.329], [6.495, 4.475, 23.33], [4.699, 4.31, 20.015], [6.539, 0.269, 19.53], [6.491, 8.248, 21.937], [0.976, 1.878, 16.285], [1.241, 1.886, 22.231], [2.762, 9.398, 17.607], [1.241, 8.576, 23.752], [8.24, 0.518, 23.706], [4.834, 8.106, 18.241], [9.874, 0.522, 19.565], [9.99, 9.722, 23.33], [2.993, 2.997, 21.946], [9.992, 2.998, 21.944], [8.239, 8.577, 23.749], [4.746, 3.328, 23.756], [1.279, 1.655, 19.997], [1.332, 9.548, 19.954], [8.335, 4.534, 19.015], [4.687, 6.844, 20.014], [4.739, 0.518, 23.702], [9.992, 8.247, 21.94], [2.992, 8.249, 21.94], [5.975, 4.253, 17.824], [8.242, 7.136, 22.225], [2.982, 5.487, 19.602], [1.005, 4.412, 19.323], [4.741, 7.136, 22.225], [2.993, 4.471, 23.332], [0.53, 3.878, 13.239], [1.243, 5.767, 23.7], [8.336, 9.714, 19.515], [6.478, 5.474, 19.572], [9.866, 2.096, 18.231], [5.098, 3.851, 13.881], [1.276, 8.153, 18.541], [3.083, 4.062, 17.98], [8.243, 3.328, 23.756], [1.317, 6.829, 20.132], [9.989, 5.719, 21.744], [8.209, 6.832, 20.117], [8.242, 1.885, 22.232], [3.047, 1.514, 18.11], [1.241, 3.325, 23.76], [2.984, 0.47, 21.745], [4.735, 1.566, 20.139], [2.992, 5.72, 21.746], [9.988, 0.469, 21.747], [2.994, 0.188, 19.679], [4.742, 8.576, 23.753], [6.489, 0.47, 21.746], [1.5, 10.372, 16.286], [4.64, 9.55, 19.707], [1.239, 0.517, 23.704], [6.494, 5.72, 21.742], [6.495, 2.998, 21.943], [2.99, 9.723, 23.33], [0.225, 2.5, 11.121], [4.101, 5.39, 16.06], [10.161, 6.958, 18.142], [4.699, 8.064, 12.259], [8.228, 8.145, 18.0], [8.78, 9.902, 13.839], [6.854, 0.908, 14.103], [0.938, 6.478, 14.427], [7.863, 3.082, 17.407], [8.392, 8.521, 10.962], [0.026, 9.766, 17.78], [5.081, 10.28, 15.287], [0.442, 1.157, 13.236], [2.439, 8.414, 13.204], [2.464, 0.065, 11.668], [6.293, 1.652, 18.016], [5.107, 7.761, 16.078]]}, "structure_after_r2SCAN": {"cell_angstrom": [10.5, 10.5, 29.0], "elements": "O O O O O O O O O O Si O O Si O Si O Si Si Si O O Si O Si Si O O O O O O O O O Si Si Si Si O O O O Si Si Si Si O O O O O O Si O Si Si Si O Si Si O O O Si O O O O O O O Hf O O Hf O O O Hf Hf O Hf O Hf Hf Hf Hf O Hf O O Hf O O O Hf Hf Hf O O O O O O O O O O O O Hf Hf O Hf Hf O O O Hf O O Hf O O O O O Hf O O O O O O Hf O O Hf O O O O Hf Sr Sr O Sr Eu Sr O O Eu O O Sr O O Sr O O", "tags": "00000010100110011001011100111000000101111111001101010010101110101011111111121122221111221121212211222221111222121122121111112121212212212211222211111111111111111", "positions_angstrom": [[5.554, 1.892, 6.217], [6.562, 4.452, 5.708], [10.26, 9.547, 7.654], [0.335, 1.472, 8.773], [4.855, 10.169, 7.581], [3.696, 0.195, 5.24], [7.586, 7.773, 15.686], [0.95, 10.071, 5.327], [2.982, 2.214, 12.893], [6.982, 8.707, 7.682], [5.445, 3.518, 6.511], [1.942, 4.094, 14.835], [5.601, 2.05, 11.969], [2.313, 3.588, 6.144], [0.058, 5.784, 7.92], [3.37, 7.57, 9.443], [2.36, 5.402, 12.532], [0.138, 5.9, 6.305], [1.889, 1.726, 8.376], [6.066, 0.642, 12.665], [4.656, 7.613, 8.486], [2.104, 7.093, 8.574], [1.226, 4.914, 13.622], [8.027, 3.975, 9.97], [2.177, 0.62, 5.701], [10.296, 10.442, 8.983], [7.144, 4.326, 12.557], [10.076, 8.087, 12.666], [6.326, 8.285, 13.614], [8.821, 9.131, 5.624], [3.919, 3.954, 6.053], [5.776, 3.847, 8.101], [0.394, 7.495, 5.955], [2.238, 0.575, 7.309], [6.264, 9.827, 5.441], [7.653, 9.872, 10.352], [7.304, 8.705, 6.069], [4.337, 2.933, 12.448], [0.94, 6.162, 9.189], [8.705, 6.087, 11.636], [8.636, 0.237, 9.389], [6.413, 5.657, 10.196], [4.736, 10.255, 12.705], [2.858, 5.036, 11.028], [7.601, 5.665, 6.151], [6.919, 4.729, 8.905], [0.84, 7.9, 13.747], [7.418, 0.184, 11.763], [7.612, 5.646, 7.773], [6.058, 5.794, 14.542], [9.173, 5.46, 5.704], [0.382, 8.854, 15.018], [2.057, 3.175, 7.692], [10.387, 9.056, 6.111], [0.386, 9.908, 10.334], [5.102, 0.3, 6.097], [6.479, 4.288, 14.046], [5.566, 8.991, 8.447], [1.567, 4.88, 10.027], [9.485, 7.478, 11.278], [7.575, 5.05, 11.2], [7.103, 7.134, 5.614], [3.656, 6.327, 10.492], [1.957, 2.213, 5.278], [6.216, 7.391, 14.93], [1.336, 4.87, 5.794], [6.136, 9.535, 9.871], [7.335, 3.566, 15.16], [4.0, 3.925, 11.211], [0.107, 7.032, 10.242], [2.621, 1.649, 9.775], [3.372, 8.874, 10.295], [4.114, 2.573, 18.281], [2.512, 0.481, 14.92], [2.461, 6.565, 17.761], [0.675, 6.816, 21.893], [5.794, 6.511, 17.834], [5.772, 9.185, 17.661], [7.675, 5.451, 23.369], [9.425, 4.151, 22.998], [4.177, 1.567, 21.896], [4.177, 5.448, 23.365], [1.373, 2.119, 14.126], [7.564, 1.342, 19.774], [0.791, 2.451, 17.957], [9.357, 5.342, 19.339], [5.923, 9.4, 22.995], [5.928, 4.155, 22.996], [4.157, 4.006, 19.706], [5.981, -0.008, 19.248], [5.924, 7.927, 21.603], [0.537, 1.721, 16.02], [0.674, 1.565, 21.897], [2.374, 9.087, 17.448], [0.674, 8.256, 23.418], [7.673, 0.198, 23.372], [4.265, 7.852, 17.989], [9.36, 0.219, 19.259], [9.423, 9.402, 22.996], [2.426, 2.677, 21.612], [9.425, 2.677, 21.61], [7.672, 8.257, 23.415], [4.178, 3.008, 23.422], [0.745, 1.329, 19.709], [0.834, 9.181, 19.692], [7.792, 4.248, 18.734], [4.128, 6.54, 19.71], [4.172, 0.198, 23.368], [9.425, 7.927, 21.606], [2.425, 7.928, 21.606], [5.435, 3.907, 17.547], [7.674, 6.815, 21.891], [2.437, 5.192, 19.287], [0.448, 4.125, 19.034], [4.174, 6.816, 21.891], [2.426, 4.151, 22.998], [0.312, 3.749, 12.979], [0.676, 5.447, 23.366], [7.797, 9.462, 19.283], [5.92, 5.15, 19.25], [9.369, 1.79, 17.964], [4.932, 3.714, 13.809], [0.764, 7.855, 18.223], [2.534, 3.744, 17.726], [7.676, 3.008, 23.422], [0.78, 6.523, 19.808], [9.422, 5.399, 21.41], [7.64, 6.506, 19.808], [7.675, 1.565, 21.898], [2.437, 1.15, 17.789], [0.674, 3.005, 23.425], [2.418, 0.15, 21.411], [4.159, 1.264, 19.816], [2.425, 5.4, 21.412], [9.421, 0.149, 21.412], [2.458, -0.159, 19.393], [4.175, 8.256, 23.419], [5.922, 0.15, 21.412], [1.23, 10.275, 16.166], [4.126, 9.237, 19.489], [0.672, 0.197, 23.37], [5.927, 5.4, 21.408], [5.928, 2.678, 21.608], [2.424, 9.403, 22.996], [-0.545, 2.218, 11.125], [3.846, 5.175, 15.829], [9.658, 6.67, 17.861], [4.403, 7.909, 12.291], [7.68, 7.823, 17.838], [8.516, 9.6, 13.971], [6.688, 0.751, 14.161], [0.664, 6.325, 14.212], [7.38, 2.688, 17.161], [8.345, 8.463, 10.741], [-0.393, 9.59, 17.564], [4.808, 10.197, 15.264], [0.21, 1.011, 13.085], [2.244, 8.318, 13.186], [2.373, 0.052, 11.569], [5.64, 1.288, 17.65], [4.746, 7.652, 15.723]]}, "run_times": ["melt and quench of 2 cells with the learned potential PET-MAD, 64 runs (161 atoms): 1,931 to 5,747 s each on 4 vCPUs (AMD EPYC, Intel Xeon).", "r²SCAN relaxation in VASP, 128 runs (161 atoms): 1,063 to 5,224 s each on 16 vCPUs (AMD EPYC, Intel Xeon).", "HSE06 single point in VASP, 4 runs (161 atoms): 1,303 to 2,457 s each on 16 vCPUs (AMD EPYC, Intel Xeon)."]}